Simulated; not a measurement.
{"formula": "HfTiSe4", "space_group": "P2/m", "property": "a calculation that gave no result", "of": {"calculation": "the electrons' response", "settings": {"functional": "hse06"}}, "method": {"name": "the electrons' response in HSE06, for the crystal as relaxed in r²SCAN+rVV10", "program": "dft"}, "caution": "The crystal's structure or ground state is in some doubt; see the notes after the results.", "structure": {"cell": {"a": 6.129, "b": 3.657, "c": 6.335, "beta": 90.04}, "sites": [["Hf", "1a", 0, 0, 0], ["Ti", "1f", 0, 0.5, 0.5], ["Se", "2m", 0.2472, 0, 0.3429], ["Se", "2n", 0.2543, 0.5, 0.8241]], "relaxed_in": "r²SCAN+rVV10", "starting_structure": "a calculated one from the Materials Project"}, "ground_state": {"method": "r²SCAN+rVV10", "program": "dft", "energy_above_hull_meV_per_atom": 15, "magnetic_order": "none"}, "notes_on_the_results": {"notes": ["The hybrid's run starts from a semilocal one with whole bands filled, and that did not reach self-consistency, as can happen where it has no gap.", "The remaining notes are on the crystal's structure and ground state.", "In r²SCAN+rVV10, a gap as narrow as this crystal's is often half the real one, or less.", "Spin–orbit coupling takes the ground state's density of states at the Fermi level from 0.00 to 0.05 per eV per atom."]}, "run_times": {"this_calculation": ["HSE06 single point (6 atoms, 54 k-points): 12 s on 16 vCPUs (Intel Xeon).", "HSE06 DFPT permittivity and Born charges with their ground state, with its SCF unconverged, 2 runs (6 atoms, 54 k-points): 12 to 34 s each on 16 vCPUs (Intel Xeon).", "Together these used 15 vCPU-minutes."]}}